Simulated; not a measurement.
{"formula": "Fe5Al2", "space_group": "R-3m", "property": "optical response and colour of a metal", "method": {"name": "r²SCAN", "program": "dft", "known_error": "In our tests on 21 metals, its reflectance near 633 nm missed the measured one by 4 percentage points in the median, but by 19 to 28 in copper, TiN and AuAl₂, and in an earlier test by 38 in VN."}, "notes": ["The spectrum is that of independent particles, without local fields or spin–orbit coupling. The free electrons' damping isn't calculated, but taken as 0.1 eV. The transitions between bands are smeared by 0.1 eV, and their lifetimes, which would smooth peaks and dips, are left out.", "A reflectance is a flat surface's at normal incidence, and the colour is that of its mirror reflection in daylight. They and ε are means over polarisations. The film is free-standing and has that mean ε, and the sunlight is AM1.5G. The sphere is far smaller than the wavelength, and a value for a range is a mean over photon energy.", "These are the figures of the magnetic order that is given, and can change much with that order. The plasma energy and colour can be far off if the moments are false.", "The lowest plasmon is taken as the first energy at which ε₁ rises through zero with an ε₂ under 2, or under 5 if that zero is sharp. The strongest peak of energy loss can lie far higher. Over 8 eV ε₁ often grazes zero, so the plasmon can be many eV wide, and another zero could have counted. Its energy hasn't been tested against measurement.", "The remaining notes are on the crystal's structure and ground state.", "r²SCAN puts the magnetic metals Cr, Fe and Co too low in energy beside many of their compounds, so one that has been made can seem unstable, most of all where that element is among its competing phases.", "r²SCAN can give a metal moments that are too large, or that the real one lacks, and can choose the wrong order."], "structure": {"cell": {"a": 4.098, "c": 17.592}, "sites": [["Fe", "3a", 0, 0, 0], ["Fe", "6c", 0, 0, 0.1472], ["Fe", "6c", 0, 0, 0.285], ["Al", "6c", 0, 0, 0.4249]], "relaxed_in": "r²SCAN", "starting_structure": "a guess, made by putting other elements into another crystal's structure, and relaxing or resizing it with learned potentials"}, "values": {"unscreened_plasma_energy_of_free_electrons_eV": 5.98, "least_unscreened_plasma_energy_over_polarisations_eV": 5.66, "polarisation_of_plasmon_and_onset": "none, as they are those of the mean ε", "lowest_plasmon_eV": 17.0, "interband_onset_eV": null, "reflectance_percent": {"450 nm": 49, "550 nm": 52, "633 nm": 56, "650 nm": 56}, "permittivity_at_633_nm": {"ε1": -3.8, "ε2": 17}, "interband_ε2": {"0.5 eV": 30, "0.75 eV": 25, "1 eV": 21, "1.25 eV": 21, "1.5 eV": 17, "2 eV": 16, "3 eV": 13, "5 eV": 5.9}, "plasmonic_quality_−ε1/ε2_at_633_nm": 0.23, "colour_CIELAB": {"L*": 77, "a*": 1, "b*": 3, "C*": 4}, "sunlight_absorbed_by_an_opaque_piece_percent": 38, "daylight_through_a_10_nm_film_percent": 29, "width_of_hyperbolic_range_eV": 0.0, "absorption_of_a_small_sphere_in_water_um2_per_um3": {"400 to 700 nm": 18, "700 to 1350 nm": 6.4}, "mean_interband_ε2_from_800_to_2500_nm": 22}, "ground_state": {"method": "r²SCAN", "program": "dft", "energy_above_hull_meV_per_atom": 17, "magnetic_order": "ferromagnetic"}, "notes_on_the_results": {"notes": ["The DFT code found the electrons' ground state again for the spectrum, with its own PAW datasets, at the structure that an earlier build had relaxed. The spectrum's ε₁ includes, at each photon energy, the part from the empty bands above those that are summed, and from the atoms' cores where their datasets allow that.", "The free electrons' plasma energy is 5.98 eV (6.1 across c and 5.7 along c). The mean ε₁ first rises through zero at 5.34 eV, but with an ε₂ of 5.4 that is too damped to count as a plasmon. The lowest zero that is sharp, or has little loss, is the plasmon at 17.00 eV.", "The mean ε₂ of the transitions between bands is already over 1 at 0.3 eV, the lowest energy that is looked at, so no onset is given. A clear window, in which it stays under 1 just above the plasmon, is looked for only where the plasmon lies under 5 eV.", "The absorption of a small sphere of it in water has no strong, clear peak between 0.5 and 5 eV, but rises to 73 μm² per μm³ by 5 eV. The sphere's plasmon needs ε₁ near −3.5 and a small ε₂.", "From 2.84 eV to 3.11 eV, ε₁ is negative for one polarisation and positive for another, and that is the widest of several such stretches. But to count as hyperbolic it has to be larger in size than ε₂ in both, and no such range is 0.05 eV wide. Within that stretch it comes nearest at 3.00 eV, where ε is −1.5 + 13i across c and 0.64 + 13i along c."]}, "run_times": {"this_property": ["r²SCAN single point with independent-particle optics (7 atoms, 1,323 k-points, 53 empty bands, k·p interpolation between the k-points, spin-polarised): 1.8 min on 16 vCPUs (Intel Xeon)."]}}